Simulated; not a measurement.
{"material": "amorphous Si₀.₇Al₀.₃O₁.₈₅ on 4H-SiC", "family": "amorphous insulators on GaN and silicon carbide", "design": {"channel": "4H-SiC", "host": "Si", "guest": "Al", "share": 0.3, "nitrogen": 0}, "what": "one periodic stack of amorphous Si₀.₇Al₀.₃O₁.₈₅ and 4H-SiC(0001), with two interfaces", "formula": "Al12C120H24O86Si148", "method": "Quenched from the melt with the learned potential PET-MAD, and partly relaxed in r²SCAN with the channel's inner planes held. The barriers use this stack's line-up, HSE06 edges for the channel, and dielectric-dependent PBE0 edges for the vibrating glass. The channel is two mirrored halves, whose backs are capped with hydrogen and face each other across a gap.", "check_against_measurements": {"summary": "Barriers for holes were compared with 18 photoemission values from three groups, mostly of simple oxides on GaN. A change of insulator within one group's values was 0.63 eV off, against 1.03 eV for predicting no change, but among the metal oxides alone it was hardly better than predicting no change. Barriers for electrons failed the same check (1.6 eV off, no better than no change), and oxynitrides, the interface's own dipole and the other properties are unchecked.", "properties": {"barrier for holes": {"bar": "missed, with an error in a change of 0.63 eV, where 0.5 was allowed and predicting no change gives 1.03", "least_change_taken_as_resolved": "0.65 eV"}}, "failed": {"barrier for electrons": "an error in a change of 1.63 eV, against a bar of 0.50 and 1.60 for predicting no change"}}, "known_limit": "Against 12 measured cases on GaN and SiC, ten of this method's conduction edges were within about 0.8 eV, as often high as low. MgO's was about 3 eV too low, and that of an oxide of Al and Ti 1.5 eV too high. So a change in the barrier for electrons between insulators was no better than predicting none.", "caveats": ["By our own rule, a cell is partly crystallised if its cations' strongest Bragg peak is over half a perfect crystal's. Glassy ones have 0.15 to 0.4 of it, and some lie between.", "The hybrid's gaps of these glasses can miss those of real films by about 2 eV either way. Silica's is 9.9 eV against a measured 8.9 (Afanas'ev and Stesmans, 2000), and MgO's barriers on GaN are 2.3 eV for holes and 0.1 for electrons, against a measured 1.2 and 2.8 (Supardan and colleagues, 2019)."], "against_photoemission": "This very pair wasn't compared. In the check's SiO₂ on 4H-SiC, the insulator's conduction edge over the channel's valence edge is 0.13 eV above one group's measured value, and the barrier for holes is 0.88 eV above one group's measured value. This design may miss by another amount.", "quench_ps": 13.8, "partly_crystallised": false, "strongest_bragg_peak_of_the_cations": 0.187, "barriers_ev": {"electrons": 1.305, "holes": 4.494}, "r2scan_gap_at_one_k_point_ev": 2.128, "largest_force_left_ev_angstrom": 0.084, "structure_from_learned_potential": {"lattice_angstrom": [[9.228, 5.328, 0.0], [-9.228, 5.328, 0.0], [0.0, 0.0, 46.053]], "sites_fractional": [["Si", 0.9983, 0.5051, 0.595], ["Si", 0.1679, 0.8396, 0.594], ["Si", 0.9978, 0.0068, 0.5941], ["Si", 0.1632, 0.3342, 0.5942], ["Si", 0.3277, 0.6672, 0.5952], ["Si", 0.3279, 0.1686, 0.5937], ["Si", 0.4946, 0.5045, 0.5973], ["Si", 0.6655, 0.8465, 0.5949], ["Si", 0.495, 0.0067, 0.594], ["Si", 0.6671, 0.3393, 0.5963], ["Si", 0.8343, 0.6788, 0.5978], ["Si", 0.8296, 0.1694, 0.5936], ["C", 0.1642, 0.6705, 0.5813], ["C", 0.331, 0.0053, 0.5793], ["C", 0.1642, 0.1703, 0.5804], ["C", 0.3298, 0.5012, 0.581], ["C", 0.4952, 0.8371, 0.5819], ["C", 0.4986, 0.3381, 0.5832], ["C", 0.6643, 0.6734, 0.584], ["C", 0.8324, 0.0054, 0.5801], ["C", 0.6648, 0.1713, 0.5811], ["C", 0.8316, 0.5089, 0.5824], ["C", 0.9991, 0.8391, 0.582], ["C", 0.9976, 0.3359, 0.5813], ["Si", 0.1662, 0.6672, 0.5405], ["Si", 0.333, 0.0008, 0.5395], ["Si", 0.1663, 0.1672, 0.5399], ["Si", 0.3328, 0.4999, 0.5405], ["Si", 0.499, 0.8337, 0.5406], ["Si", 0.5, 0.3344, 0.5412], ["Si", 0.6662, 0.6675, 0.5415], ["Si", 0.8332, 0.0009, 0.5398], ["Si", 0.6663, 0.1676, 0.5403], ["Si", 0.8329, 0.5023, 0.5411], ["Si", 0.9994, 0.8336, 0.5407], ["Si", 0.9997, 0.3337, 0.5403], ["C", 0.1667, 0.5, 0.5268], ["C", 0.3333, 0.8333, 0.5268], ["C", 0.1667, 1.0, 0.5268], ["C", 0.3333, 0.3333, 0.5268], ["C", 0.5, 0.6667, 0.5268], ["C", 0.5, 0.1667, 0.5268], ["C", 0.6667, 0.5, 0.5268], ["C", 0.8333, 0.8333, 0.5268], ["C", 0.6667, 1.0, 0.5268], ["C", 0.8333, 0.3333, 0.5268], ["C", 0.0, 0.6667, 0.5268], ["C", 0.0, 0.1667, 0.5268], ["Si", 0.1667, 0.5, 0.4857], ["Si", 0.3333, 0.8333, 0.4857], ["Si", 0.1667, 1.0, 0.4857], ["Si", 0.3333, 0.3333, 0.4857], ["Si", 0.5, 0.6667, 0.4857], ["Si", 0.5, 0.1667, 0.4857], ["Si", 0.6667, 0.5, 0.4857], ["Si", 0.8333, 0.8333, 0.4857], ["Si", 0.6667, 1.0, 0.4857], ["Si", 0.8333, 0.3333, 0.4857], ["Si", 0.0, 0.6667, 0.4857], ["Si", 0.0, 0.1667, 0.4857], ["C", 0.1667, 0.6667, 0.472], ["C", 0.3333, 0.0, 0.472], ["C", 0.1667, 0.1667, 0.472], ["C", 0.3333, 0.5, 0.472], ["C", 0.5, 0.8333, 0.472], ["C", 0.5, 0.3333, 0.472], ["C", 0.6667, 0.6667, 0.472], ["C", 0.8333, 0.0, 0.472], ["C", 0.6667, 0.1667, 0.472], ["C", 0.8333, 0.5, 0.472], ["C", 0.0, 0.8333, 0.472], ["C", 0.0, 0.3333, 0.472], ["Si", 0.1667, 0.6667, 0.431], ["Si", 0.3333, 0.0, 0.431], ["Si", 0.1667, 0.1667, 0.431], ["Si", 0.3333, 0.5, 0.431], ["Si", 0.5, 0.8333, 0.431], ["Si", 0.5, 0.3333, 0.431], ["Si", 0.6667, 0.6667, 0.431], ["Si", 0.8333, 0.0, 0.431], ["Si", 0.6667, 0.1667, 0.431], ["Si", 0.8333, 0.5, 0.431], ["Si", 0.0, 0.8333, 0.431], ["Si", 0.0, 0.3333, 0.431], ["C", 1.0, 0.5, 0.4175], ["C", 0.1667, 0.8333, 0.4175], ["C", 0.0, 0.0, 0.4175], ["C", 0.1667, 0.3333, 0.4175], ["C", 0.3333, 0.6667, 0.4175], ["C", 0.3333, 0.1667, 0.4175], ["C", 0.5, 0.5, 0.4175], ["C", 0.6667, 0.8333, 0.4175], ["C", 0.5, 1.0, 0.4175], ["C", 0.6667, 0.3333, 0.4175], ["C", 0.8333, 0.6667, 0.4175], ["C", 0.8333, 0.1667, 0.4175], ["Si", 1.0, 0.5, 0.3764], ["Si", 0.1667, 0.8333, 0.3764], ["Si", 0.0, 0.0, 0.3764], ["Si", 0.1667, 0.3333, 0.3764], ["Si", 0.3333, 0.6667, 0.3764], ["Si", 0.3333, 0.1667, 0.3764], ["Si", 0.5, 0.5, 0.3764], ["Si", 0.6667, 0.8333, 0.3764], ["Si", 0.5, 1.0, 0.3764], ["Si", 0.6667, 0.3333, 0.3764], ["Si", 0.8333, 0.6667, 0.3764], ["Si", 0.8333, 0.1667, 0.3764], ["C", 0.1667, 0.6667, 0.3627], ["C", 0.3333, 0.0, 0.3627], ["C", 0.1667, 0.1667, 0.3627], ["C", 0.3333, 0.5, 0.3627], ["C", 0.5, 0.8333, 0.3627], ["C", 0.5, 0.3333, 0.3627], ["C", 0.6667, 0.6667, 0.3627], ["C", 0.8333, 0.0, 0.3627], ["C", 0.6667, 0.1667, 0.3627], ["C", 0.8333, 0.5, 0.3627], ["C", 0.0, 0.8333, 0.3627], ["C", 0.0, 0.3333, 0.3627], ["H", 0.1667, 0.6667, 0.3394], ["H", 0.3333, 0.0, 0.3394], ["H", 0.1667, 0.1667, 0.3394], ["H", 0.3333, 0.5, 0.3394], ["H", 0.5, 0.8333, 0.3394], ["H", 0.5, 0.3333, 0.3394], ["H", 0.6667, 0.6667, 0.3394], ["H", 0.8333, 0.0, 0.3394], ["H", 0.6667, 0.1667, 0.3394], ["H", 0.8333, 0.5, 0.3394], ["H", 0.0, 0.8333, 0.3394], ["H", 0.0, 0.3333, 0.3394], ["Si", 0.9993, 0.4995, 0.9982], ["Si", 0.1734, 0.8426, 0.9986], ["Si", 0.0002, 0.0034, 0.9984], ["Si", 0.1758, 0.3365, 0.9981], ["Si", 0.333, 0.6671, 0.9999], ["Si", 0.3368, 0.1698, 0.0008], ["Si", 0.514, 0.5039, 0.9999], ["Si", 0.6698, 0.8367, 0.001], ["Si", 0.5005, 0.004, 0.9999], ["Si", 0.6742, 0.329, 0.0], ["Si", 0.8369, 0.6702, 0.0009], ["Si", 0.836, 0.1644, 0.9995], ["C", 0.1656, 0.6688, 0.0122], ["C", 0.336, 0.0036, 0.0145], ["C", 0.1686, 0.1684, 0.0133], ["C", 0.3425, 0.5033, 0.0126], ["C", 0.4993, 0.8349, 0.0131], ["C", 0.5079, 0.3355, 0.0134], ["C", 0.6706, 0.6693, 0.0143], ["C", 0.8362, 0.0014, 0.0149], ["C", 0.6695, 0.1643, 0.0142], ["C", 0.8357, 0.5008, 0.0135], ["C", 0.0044, 0.8371, 0.0125], ["C", 0.0057, 0.3359, 0.0118], ["Si", 0.1658, 0.667, 0.0539], ["Si", 0.3335, 0.0004, 0.0548], ["Si", 0.1662, 0.1667, 0.0542], ["Si", 0.3352, 0.5004, 0.0542], ["Si", 0.4997, 0.8339, 0.0543], ["Si", 0.5015, 0.3339, 0.0546], ["Si", 0.6668, 0.6667, 0.055], ["Si", 0.8342, 0.0006, 0.0548], ["Si", 0.667, 0.1659, 0.0548], ["Si", 0.8339, 0.4999, 0.0545], ["Si", 0.0012, 0.8345, 0.0541], ["Si", 0.0013, 0.3337, 0.0537], ["C", 0.1667, 0.5, 0.0682], ["C", 0.3333, 0.8333, 0.0682], ["C", 0.1667, 1.0, 0.0682], ["C", 0.3333, 0.3333, 0.0682], ["C", 0.5, 0.6667, 0.0682], ["C", 0.5, 0.1667, 0.0682], ["C", 0.6667, 0.5, 0.0682], ["C", 0.8333, 0.8333, 0.0682], ["C", 0.6667, 1.0, 0.0682], ["C", 0.8333, 0.3333, 0.0682], ["C", 0.0, 0.6667, 0.0682], ["C", 0.0, 0.1667, 0.0682], ["Si", 0.1667, 0.5, 0.1093], ["Si", 0.3333, 0.8333, 0.1093], ["Si", 0.1667, 1.0, 0.1093], ["Si", 0.3333, 0.3333, 0.1093], ["Si", 0.5, 0.6667, 0.1093], ["Si", 0.5, 0.1667, 0.1093], ["Si", 0.6667, 0.5, 0.1093], ["Si", 0.8333, 0.8333, 0.1093], ["Si", 0.6667, 1.0, 0.1093], ["Si", 0.8333, 0.3333, 0.1093], ["Si", 0.0, 0.6667, 0.1093], ["Si", 0.0, 0.1667, 0.1093], ["C", 0.1667, 0.6667, 0.123], ["C", 0.3333, 0.0, 0.123], ["C", 0.1667, 0.1667, 0.123], ["C", 0.3333, 0.5, 0.123], ["C", 0.5, 0.8333, 0.123], ["C", 0.5, 0.3333, 0.123], ["C", 0.6667, 0.6667, 0.123], ["C", 0.8333, 0.0, 0.123], ["C", 0.6667, 0.1667, 0.123], ["C", 0.8333, 0.5, 0.123], ["C", 0.0, 0.8333, 0.123], ["C", 0.0, 0.3333, 0.123], ["Si", 0.1667, 0.6667, 0.164], ["Si", 0.3333, 0.0, 0.164], ["Si", 0.1667, 0.1667, 0.164], ["Si", 0.3333, 0.5, 0.164], ["Si", 0.5, 0.8333, 0.164], ["Si", 0.5, 0.3333, 0.164], ["Si", 0.6667, 0.6667, 0.164], ["Si", 0.8333, 0.0, 0.164], ["Si", 0.6667, 0.1667, 0.164], ["Si", 0.8333, 0.5, 0.164], ["Si", 0.0, 0.8333, 0.164], ["Si", 0.0, 0.3333, 0.164], ["C", 1.0, 0.5, 0.1776], ["C", 0.1667, 0.8333, 0.1776], ["C", 0.0, 0.0, 0.1776], ["C", 0.1667, 0.3333, 0.1776], ["C", 0.3333, 0.6667, 0.1776], ["C", 0.3333, 0.1667, 0.1776], ["C", 0.5, 0.5, 0.1776], ["C", 0.6667, 0.8333, 0.1776], ["C", 0.5, 1.0, 0.1776], ["C", 0.6667, 0.3333, 0.1776], ["C", 0.8333, 0.6667, 0.1776], ["C", 0.8333, 0.1667, 0.1776], ["Si", 1.0, 0.5, 0.2187], ["Si", 0.1667, 0.8333, 0.2187], ["Si", 0.0, 0.0, 0.2187], ["Si", 0.1667, 0.3333, 0.2187], ["Si", 0.3333, 0.6667, 0.2187], ["Si", 0.3333, 0.1667, 0.2187], ["Si", 0.5, 0.5, 0.2187], ["Si", 0.6667, 0.8333, 0.2187], ["Si", 0.5, 1.0, 0.2187], ["Si", 0.6667, 0.3333, 0.2187], ["Si", 0.8333, 0.6667, 0.2187], ["Si", 0.8333, 0.1667, 0.2187], ["C", 0.1667, 0.6667, 0.2324], ["C", 0.3333, 0.0, 0.2324], ["C", 0.1667, 0.1667, 0.2324], ["C", 0.3333, 0.5, 0.2324], ["C", 0.5, 0.8333, 0.2324], ["C", 0.5, 0.3333, 0.2324], ["C", 0.6667, 0.6667, 0.2324], ["C", 0.8333, 0.0, 0.2324], ["C", 0.6667, 0.1667, 0.2324], ["C", 0.8333, 0.5, 0.2324], ["C", 0.0, 0.8333, 0.2324], ["C", 0.0, 0.3333, 0.2324], ["H", 0.1667, 0.6667, 0.2556], ["H", 0.3333, 0.0, 0.2556], ["H", 0.1667, 0.1667, 0.2556], ["H", 0.3333, 0.5, 0.2556], ["H", 0.5, 0.8333, 0.2556], ["H", 0.5, 0.3333, 0.2556], ["H", 0.6667, 0.6667, 0.2556], ["H", 0.8333, 0.0, 0.2556], ["H", 0.6667, 0.1667, 0.2556], ["H", 0.8333, 0.5, 0.2556], ["H", 0.0, 0.8333, 0.2556], ["H", 0.0, 0.3333, 0.2556], ["O", 0.1702, 0.3255, 0.631], ["O", 0.1785, 0.7259, 0.6842], ["O", 0.0433, 0.1265, 0.8236], ["O", 0.5768, 0.613, 0.7038], ["O", 0.8753, 0.3126, 0.9153], ["Al", 0.3758, 0.034, 0.7456], ["O", 0.2079, 0.9159, 0.7322], ["O", 0.033, 0.9041, 0.6763], ["O", 0.1115, 0.1949, 0.7699], ["O", 0.3489, 0.8415, 0.9222], ["O", 0.3525, 0.0697, 0.917], ["Al", 0.7224, 0.487, 0.8061], ["O", 0.1915, 0.8615, 0.629], ["O", 0.0421, 0.4401, 0.8681], ["Al", 0.1744, 0.8848, 0.6955], ["O", 0.554, 0.6575, 0.7726], ["Si", 0.642, 0.0263, 0.7129], ["Si", 0.9637, 0.0473, 0.8541], ["Si", 0.6371, 0.7758, 0.9081], ["O", 0.7703, 0.483, 0.9252], ["Al", 0.1113, 0.1533, 0.6546], ["O", 0.8261, 0.6464, 0.6892], ["O", 0.2605, 0.662, 0.7318], ["O", 0.4974, 0.5979, 0.8294], ["O", 0.7944, 0.9542, 0.8434], ["O", 0.9759, 0.4845, 0.9623], ["O", 0.1131, 0.7161, 0.8776], ["O", 0.846, 0.7111, 0.6335], ["Si", 0.1679, 0.6285, 0.7622], ["Si", 0.7737, 0.0196, 0.6536], ["O", 0.7327, 0.4525, 0.8417], ["O", 0.5447, 0.4383, 0.7932], ["Si", 0.9184, 0.2887, 0.8825], ["Si", 0.3521, 0.1105, 0.8352], ["O", 0.4839, 0.6937, 0.9243], ["O", 0.6788, 0.8422, 0.9664], ["Si", 0.2255, 0.3629, 0.7048], ["O", 0.6947, 0.314, 0.965], ["O", 0.7942, 0.7544, 0.7393], ["Al", 0.5659, 0.354, 0.7592], ["O", 0.8219, 0.1713, 0.6305], ["O", 0.4719, 0.5034, 0.6324], ["O", 0.3036, 0.4091, 0.7362], ["Si", 0.4021, 0.2095, 0.8969], ["Si", 0.1918, 0.3685, 0.7643], ["O", 0.5378, 0.492, 0.9613], ["O", 0.4109, 0.2066, 0.7515], ["O", 0.0384, 0.6714, 0.7655], ["O", 0.5099, 0.0347, 0.7245], ["O", 0.7647, 0.8995, 0.7877], ["Si", 0.3368, 0.6906, 0.9313], ["Si", 0.2816, 0.6736, 0.6967], ["Al", 0.3514, 0.3333, 0.9484], ["Si", 0.3445, 0.962, 0.943], ["O", 0.8096, 0.6711, 0.7897], ["Si", 0.6007, 0.77, 0.6955], ["O", 0.347, 0.1849, 0.9657], ["O", 0.5706, 0.2786, 0.8866], ["O", 0.6779, 0.4702, 0.7335], ["Al", 0.8386, 0.349, 0.6464], ["O", 0.0625, 0.3014, 0.7159], ["O", 0.7724, 0.2398, 0.8626], ["Al", 0.6109, 0.163, 0.7966], ["O", 0.5854, 0.7615, 0.8743], ["O", 0.6425, 0.8787, 0.7227], ["O", 0.7588, 0.9404, 0.9138], ["Al", 0.3711, 0.8656, 0.8084], ["O", 0.6971, 0.339, 0.7828], ["O", 0.4756, 0.0208, 0.629], ["O", 0.7315, 0.1101, 0.8052], ["Al", 0.0939, 0.825, 0.8532], ["Si", 0.8326, 0.3886, 0.942], ["Si", 0.1205, 0.0991, 0.7962], ["O", 0.7966, 0.155, 0.7243], ["O", 0.325, 0.0198, 0.6768], ["Si", 0.4743, 0.7111, 0.8488], ["O", 0.6793, 0.8963, 0.629], ["Si", 0.7211, 0.6136, 0.7167], ["O", 0.3086, 0.6565, 0.9651], ["O", 0.9825, 0.0048, 0.9635], ["O", 0.664, 0.0326, 0.6769], ["Si", 0.7051, 0.5747, 0.9411], ["O", 0.3085, 0.6629, 0.8554], ["O", 0.289, 0.9332, 0.8353], ["O", 0.2376, 0.2589, 0.6817], ["O", 0.4483, 0.0129, 0.7837], ["O", 0.9913, 0.0252, 0.6292], ["O", 0.9893, 0.4881, 0.6296], ["O", 0.1976, 0.8743, 0.9632], ["O", 0.9708, 0.1691, 0.8769], ["Si", 0.1662, 0.6002, 0.8784], ["O", 0.4496, 0.7554, 0.6844], ["Si", 0.4653, 0.5339, 0.797], ["O", 0.8226, 0.6673, 0.9656], ["Si", 0.7287, 0.7542, 0.7707], ["O", 0.0229, 0.7235, 0.8215], ["O", 0.9337, 0.1248, 0.6736], ["Si", 0.8739, 0.7793, 0.6662], ["O", 0.7529, 0.842, 0.6737], ["O", 0.0513, 0.9296, 0.7852], ["O", 0.2853, 0.1494, 0.8078], ["O", 0.4842, 0.0133, 0.9645], ["O", 0.3028, 0.1417, 0.6295], ["Al", 0.8236, 0.995, 0.9493], ["Si", 0.7133, 0.9605, 0.815], ["O", 0.0253, 0.9396, 0.8619], ["Si", 0.9981, 0.7587, 0.7894], ["O", 0.5286, 0.8549, 0.8245], ["Si", 0.6631, 0.2999, 0.8581], ["O", 0.2768, 0.7127, 0.7886], ["O", 0.3182, 0.1604, 0.8653], ["O", 0.2567, 0.5067, 0.684], ["O", 0.3151, 0.6444, 0.6299], ["O", 0.6978, 0.666, 0.9143], ["O", 0.8298, 0.1507, 0.9644], ["O", 0.2974, 0.4389, 0.7921], ["O", 0.2121, 0.5726, 0.9101], ["O", 0.0989, 0.4525, 0.765], ["Al", 0.3152, 0.4978, 0.6461], ["O", 0.6845, 0.3389, 0.6312], ["Si", 0.329, 0.0088, 0.6431], ["Si", 0.9129, 0.2341, 0.6989], ["O", 0.2112, 0.3498, 0.9634], ["O", 0.5345, 0.1853, 0.832], ["O", 0.8815, 0.3434, 0.6817], ["O", 0.3759, 0.3288, 0.9117]]}, "structure_after_r2scan": {"lattice_angstrom": [[9.228, 5.328, 0.0], [-9.228, 5.328, 0.0], [0.0, 0.0, 46.053]], "sites_fractional": [["Si", 0.9977, 0.5025, 0.5954], ["Si", 0.1658, 0.8355, 0.5937], ["Si", 0.9991, 0.0041, 0.5947], ["Si", 0.1659, 0.3344, 0.5936], ["Si", 0.328, 0.6661, 0.5953], ["Si", 0.3302, 0.1665, 0.5931], ["Si", 0.4952, 0.5035, 0.5976], ["Si", 0.6667, 0.8439, 0.5957], ["Si", 0.4947, 0.0041, 0.5939], ["Si", 0.6666, 0.3377, 0.5961], ["Si", 0.8331, 0.672, 0.5976], ["Si", 0.8281, 0.1683, 0.5936], ["C", 0.1638, 0.668, 0.5814], ["C", 0.3305, 0.0024, 0.5795], ["C", 0.1658, 0.1688, 0.5805], ["C", 0.3313, 0.5015, 0.5809], ["C", 0.4966, 0.8358, 0.5824], ["C", 0.4985, 0.3368, 0.5832], ["C", 0.6648, 0.6716, 0.5843], ["C", 0.8332, 0.0042, 0.581], ["C", 0.6634, 0.1693, 0.581], ["C", 0.8316, 0.5053, 0.5821], ["C", 0.9977, 0.8357, 0.5822], ["C", 0.998, 0.3341, 0.5817], ["Si", 0.1658, 0.6665, 0.5405], ["Si", 0.3329, 0.0004, 0.5394], ["Si", 0.1666, 0.1669, 0.5398], ["Si", 0.3332, 0.5001, 0.5404], ["Si", 0.4993, 0.8334, 0.5408], ["Si", 0.5001, 0.3343, 0.541], ["Si", 0.6662, 0.6673, 0.5416], ["Si", 0.8334, 0.0006, 0.5402], ["Si", 0.666, 0.1671, 0.5402], ["Si", 0.8331, 0.5015, 0.541], ["Si", 0.9991, 0.8331, 0.5408], ["Si", 0.9997, 0.3333, 0.5404], ["C", 0.1667, 0.5, 0.5268], ["C", 0.3333, 0.8333, 0.5268], ["C", 0.1667, 1.0, 0.5268], ["C", 0.3333, 0.3333, 0.5268], ["C", 0.5, 0.6667, 0.5268], ["C", 0.5, 0.1667, 0.5268], ["C", 0.6667, 0.5, 0.5268], ["C", 0.8333, 0.8333, 0.5268], ["C", 0.6667, 1.0, 0.5268], ["C", 0.8333, 0.3333, 0.5268], ["C", 0.0, 0.6667, 0.5268], ["C", 0.0, 0.1667, 0.5268], ["Si", 0.1667, 0.5, 0.4857], ["Si", 0.3333, 0.8333, 0.4857], ["Si", 0.1667, 1.0, 0.4857], ["Si", 0.3333, 0.3333, 0.4857], ["Si", 0.5, 0.6667, 0.4857], ["Si", 0.5, 0.1667, 0.4857], ["Si", 0.6667, 0.5, 0.4857], ["Si", 0.8333, 0.8333, 0.4857], ["Si", 0.6667, 1.0, 0.4857], ["Si", 0.8333, 0.3333, 0.4857], ["Si", 0.0, 0.6667, 0.4857], ["Si", 0.0, 0.1667, 0.4857], ["C", 0.1667, 0.6667, 0.472], ["C", 0.3333, 0.0, 0.472], ["C", 0.1667, 0.1667, 0.472], ["C", 0.3333, 0.5, 0.472], ["C", 0.5, 0.8333, 0.472], ["C", 0.5, 0.3333, 0.472], ["C", 0.6667, 0.6667, 0.472], ["C", 0.8333, 0.0, 0.472], ["C", 0.6667, 0.1667, 0.472], ["C", 0.8333, 0.5, 0.472], ["C", 0.0, 0.8333, 0.472], ["C", 0.0, 0.3333, 0.472], ["Si", 0.1667, 0.6667, 0.431], ["Si", 0.3333, 0.0, 0.431], ["Si", 0.1667, 0.1667, 0.431], ["Si", 0.3333, 0.5, 0.431], ["Si", 0.5, 0.8333, 0.431], ["Si", 0.5, 0.3333, 0.431], ["Si", 0.6667, 0.6667, 0.431], ["Si", 0.8333, 0.0, 0.431], ["Si", 0.6667, 0.1667, 0.431], ["Si", 0.8333, 0.5, 0.431], ["Si", 0.0, 0.8333, 0.431], ["Si", 0.0, 0.3333, 0.431], ["C", 1.0, 0.5, 0.4175], ["C", 0.1667, 0.8333, 0.4175], ["C", 0.0, 0.0, 0.4175], ["C", 0.1667, 0.3333, 0.4175], ["C", 0.3333, 0.6667, 0.4175], ["C", 0.3333, 0.1667, 0.4175], ["C", 0.5, 0.5, 0.4175], ["C", 0.6667, 0.8333, 0.4175], ["C", 0.5, 1.0, 0.4175], ["C", 0.6667, 0.3333, 0.4175], ["C", 0.8333, 0.6667, 0.4175], ["C", 0.8333, 0.1667, 0.4175], ["Si", 1.0, 0.5, 0.3764], ["Si", 0.1667, 0.8333, 0.3764], ["Si", 0.0, 0.0, 0.3764], ["Si", 0.1667, 0.3333, 0.3764], ["Si", 0.3333, 0.6667, 0.3764], ["Si", 0.3333, 0.1667, 0.3764], ["Si", 0.5, 0.5, 0.3764], ["Si", 0.6667, 0.8333, 0.3764], ["Si", 0.5, 1.0, 0.3764], ["Si", 0.6667, 0.3333, 0.3764], ["Si", 0.8333, 0.6667, 0.3764], ["Si", 0.8333, 0.1667, 0.3764], ["C", 0.1667, 0.6667, 0.3627], ["C", 0.3333, 0.0, 0.3627], ["C", 0.1667, 0.1667, 0.3627], ["C", 0.3333, 0.5, 0.3627], ["C", 0.5, 0.8333, 0.3627], ["C", 0.5, 0.3333, 0.3627], ["C", 0.6667, 0.6667, 0.3627], ["C", 0.8333, 0.0, 0.3627], ["C", 0.6667, 0.1667, 0.3627], ["C", 0.8333, 0.5, 0.3627], ["C", 0.0, 0.8333, 0.3627], ["C", 0.0, 0.3333, 0.3627], ["H", 0.1667, 0.6667, 0.3394], ["H", 0.3333, 0.0, 0.3394], ["H", 0.1667, 0.1667, 0.3394], ["H", 0.3333, 0.5, 0.3394], ["H", 0.5, 0.8333, 0.3394], ["H", 0.5, 0.3333, 0.3394], ["H", 0.6667, 0.6667, 0.3394], ["H", 0.8333, 0.0, 0.3394], ["H", 0.6667, 0.1667, 0.3394], ["H", 0.8333, 0.5, 0.3394], ["H", 0.0, 0.8333, 0.3394], ["H", 0.0, 0.3333, 0.3394], ["Si", 0.9973, 0.4938, 0.9984], ["Si", 0.1708, 0.8363, 0.9993], ["Si", 0.9983, 0.9988, 0.9986], ["Si", 0.1751, 0.3321, 0.9981], ["Si", 0.3309, 0.6621, 0.0005], ["Si", 0.3349, 0.1647, 0.0009], ["Si", 0.5117, 0.4988, 0.0002], ["Si", 0.6673, 0.8315, 0.0013], ["Si", 0.4982, 0.9982, 0.0002], ["Si", 0.6716, 0.3244, 0.0006], ["Si", 0.8353, 0.665, 0.001], ["Si", 0.8335, 0.1595, 0.9997], ["C", 0.1637, 0.6637, 0.0125], ["C", 0.3343, 0.9991, 0.0145], ["C", 0.1669, 0.164, 0.0133], ["C", 0.3408, 0.4993, 0.0128], ["C", 0.4977, 0.8303, 0.0132], ["C", 0.5057, 0.3311, 0.0135], ["C", 0.6694, 0.665, 0.0142], ["C", 0.8342, 0.9971, 0.0149], ["C", 0.6673, 0.1598, 0.0142], ["C", 0.8344, 0.4967, 0.0136], ["C", 0.0025, 0.8328, 0.0124], ["C", 0.0041, 0.331, 0.0117], ["Si", 0.1652, 0.666, 0.0541], ["Si", 0.3332, 0.9998, 0.0549], ["Si", 0.1658, 0.1659, 0.0542], ["Si", 0.3351, 0.4997, 0.0543], ["Si", 0.4995, 0.8331, 0.0544], ["Si", 0.5013, 0.3332, 0.0547], ["Si", 0.6666, 0.666, 0.055], ["Si", 0.8338, 1.0, 0.0549], ["Si", 0.6665, 0.1649, 0.0548], ["Si", 0.8337, 0.4993, 0.0545], ["Si", 0.0008, 0.8337, 0.0541], ["Si", 0.0011, 0.3327, 0.0537], ["C", 0.1667, 0.5, 0.0682], ["C", 0.3333, 0.8333, 0.0682], ["C", 0.1667, 1.0, 0.0682], ["C", 0.3333, 0.3333, 0.0682], ["C", 0.5, 0.6667, 0.0682], ["C", 0.5, 0.1667, 0.0682], ["C", 0.6667, 0.5, 0.0682], ["C", 0.8333, 0.8333, 0.0682], ["C", 0.6667, 1.0, 0.0682], ["C", 0.8333, 0.3333, 0.0682], ["C", 0.0, 0.6667, 0.0682], ["C", 0.0, 0.1667, 0.0682], ["Si", 0.1667, 0.5, 0.1093], ["Si", 0.3333, 0.8333, 0.1093], ["Si", 0.1667, 1.0, 0.1093], ["Si", 0.3333, 0.3333, 0.1093], ["Si", 0.5, 0.6667, 0.1093], ["Si", 0.5, 0.1667, 0.1093], ["Si", 0.6667, 0.5, 0.1093], ["Si", 0.8333, 0.8333, 0.1093], ["Si", 0.6667, 1.0, 0.1093], ["Si", 0.8333, 0.3333, 0.1093], ["Si", 0.0, 0.6667, 0.1093], ["Si", 0.0, 0.1667, 0.1093], ["C", 0.1667, 0.6667, 0.123], ["C", 0.3333, 0.0, 0.123], ["C", 0.1667, 0.1667, 0.123], ["C", 0.3333, 0.5, 0.123], ["C", 0.5, 0.8333, 0.123], ["C", 0.5, 0.3333, 0.123], ["C", 0.6667, 0.6667, 0.123], ["C", 0.8333, 0.0, 0.123], ["C", 0.6667, 0.1667, 0.123], ["C", 0.8333, 0.5, 0.123], ["C", 0.0, 0.8333, 0.123], ["C", 0.0, 0.3333, 0.123], ["Si", 0.1667, 0.6667, 0.164], ["Si", 0.3333, 0.0, 0.164], ["Si", 0.1667, 0.1667, 0.164], ["Si", 0.3333, 0.5, 0.164], ["Si", 0.5, 0.8333, 0.164], ["Si", 0.5, 0.3333, 0.164], ["Si", 0.6667, 0.6667, 0.164], ["Si", 0.8333, 0.0, 0.164], ["Si", 0.6667, 0.1667, 0.164], ["Si", 0.8333, 0.5, 0.164], ["Si", 0.0, 0.8333, 0.164], ["Si", 0.0, 0.3333, 0.164], ["C", 1.0, 0.5, 0.1776], ["C", 0.1667, 0.8333, 0.1776], ["C", 0.0, 0.0, 0.1776], ["C", 0.1667, 0.3333, 0.1776], ["C", 0.3333, 0.6667, 0.1776], ["C", 0.3333, 0.1667, 0.1776], ["C", 0.5, 0.5, 0.1776], ["C", 0.6667, 0.8333, 0.1776], ["C", 0.5, 1.0, 0.1776], ["C", 0.6667, 0.3333, 0.1776], ["C", 0.8333, 0.6667, 0.1776], ["C", 0.8333, 0.1667, 0.1776], ["Si", 1.0, 0.5, 0.2187], ["Si", 0.1667, 0.8333, 0.2187], ["Si", 0.0, 0.0, 0.2187], ["Si", 0.1667, 0.3333, 0.2187], ["Si", 0.3333, 0.6667, 0.2187], ["Si", 0.3333, 0.1667, 0.2187], ["Si", 0.5, 0.5, 0.2187], ["Si", 0.6667, 0.8333, 0.2187], ["Si", 0.5, 1.0, 0.2187], ["Si", 0.6667, 0.3333, 0.2187], ["Si", 0.8333, 0.6667, 0.2187], ["Si", 0.8333, 0.1667, 0.2187], ["C", 0.1667, 0.6667, 0.2324], ["C", 0.3333, 0.0, 0.2324], ["C", 0.1667, 0.1667, 0.2324], ["C", 0.3333, 0.5, 0.2324], ["C", 0.5, 0.8333, 0.2324], ["C", 0.5, 0.3333, 0.2324], ["C", 0.6667, 0.6667, 0.2324], ["C", 0.8333, 0.0, 0.2324], ["C", 0.6667, 0.1667, 0.2324], ["C", 0.8333, 0.5, 0.2324], ["C", 0.0, 0.8333, 0.2324], ["C", 0.0, 0.3333, 0.2324], ["H", 0.1667, 0.6667, 0.2556], ["H", 0.3333, 0.0, 0.2556], ["H", 0.1667, 0.1667, 0.2556], ["H", 0.3333, 0.5, 0.2556], ["H", 0.5, 0.8333, 0.2556], ["H", 0.5, 0.3333, 0.2556], ["H", 0.6667, 0.6667, 0.2556], ["H", 0.8333, 0.0, 0.2556], ["H", 0.6667, 0.1667, 0.2556], ["H", 0.8333, 0.5, 0.2556], ["H", 0.0, 0.8333, 0.2556], ["H", 0.0, 0.3333, 0.2556], ["O", 0.1814, 0.3276, 0.6304], ["O", 0.1777, 0.7009, 0.6856], ["O", 0.0326, 0.0905, 0.8246], ["O", 0.5563, 0.572, 0.7086], ["O", 0.8692, 0.2934, 0.9157], ["Al", 0.3546, 0.9881, 0.7472], ["O", 0.1864, 0.8785, 0.7333], ["O", 0.0076, 0.8444, 0.6792], ["O", 0.0972, 0.1536, 0.7709], ["O", 0.3413, 0.8213, 0.9223], ["O", 0.3387, 0.0474, 0.9179], ["Al", 0.7113, 0.4452, 0.8069], ["O", 0.1891, 0.8547, 0.6288], ["O", 0.0367, 0.4064, 0.8691], ["Al", 0.1601, 0.8524, 0.6962], ["O", 0.543, 0.6163, 0.7738], ["Si", 0.6173, 0.9884, 0.7123], ["Si", 0.9532, 0.0138, 0.8553], ["Si", 0.6317, 0.7582, 0.9091], ["O", 0.7698, 0.4695, 0.925], ["Al", 0.1587, 0.1605, 0.6475], ["O", 0.7952, 0.5863, 0.6886], ["O", 0.2461, 0.6222, 0.7338], ["O", 0.482, 0.5577, 0.8307], ["O", 0.7841, 0.9196, 0.8444], ["O", 0.9725, 0.4733, 0.9625], ["O", 0.0987, 0.6789, 0.8791], ["O", 0.8398, 0.6845, 0.6333], ["Si", 0.1543, 0.5866, 0.7642], ["Si", 0.7474, 0.0232, 0.6532], ["O", 0.7232, 0.4142, 0.8426], ["O", 0.5328, 0.3975, 0.795], ["Si", 0.9099, 0.2577, 0.8836], ["Si", 0.3408, 0.073, 0.8366], ["O", 0.4799, 0.6765, 0.9257], ["O", 0.6749, 0.835, 0.9667], ["Si", 0.1975, 0.326, 0.7044], ["O", 0.6912, 0.307, 0.9655], ["O", 0.7829, 0.7122, 0.74], ["Al", 0.5534, 0.3119, 0.7607], ["O", 0.8088, 0.1699, 0.6307], ["O", 0.4725, 0.5015, 0.6328], ["O", 0.2772, 0.3638, 0.7357], ["Si", 0.3936, 0.1859, 0.8976], ["Si", 0.1766, 0.3267, 0.7651], ["O", 0.538, 0.4822, 0.961], ["O", 0.4008, 0.1635, 0.7528], ["O", 0.0253, 0.6296, 0.7677], ["O", 0.4737, 0.9629, 0.7264], ["O", 0.7533, 0.8556, 0.789], ["Si", 0.3313, 0.6719, 0.932], ["Si", 0.2727, 0.6417, 0.6989], ["Al", 0.3514, 0.3246, 0.9483], ["Si", 0.3376, 0.9417, 0.9435], ["O", 0.7976, 0.6296, 0.7908], ["Si", 0.5925, 0.7297, 0.6968], ["O", 0.3457, 0.178, 0.966], ["O", 0.5617, 0.2457, 0.8877], ["O", 0.6661, 0.4297, 0.7357], ["Al", 0.8338, 0.3527, 0.6472], ["O", 0.0355, 0.2704, 0.7156], ["O", 0.7628, 0.2035, 0.8638], ["Al", 0.5953, 0.1193, 0.7976], ["O", 0.5739, 0.7309, 0.8752], ["O", 0.6451, 0.8552, 0.7211], ["O", 0.7494, 0.925, 0.914], ["Al", 0.3553, 0.8235, 0.8105], ["O", 0.683, 0.2957, 0.7843], ["O", 0.474, 0.0161, 0.6292], ["O", 0.7184, 0.0685, 0.8053], ["Al", 0.0796, 0.7885, 0.855], ["Si", 0.8291, 0.3735, 0.9425], ["Si", 0.1081, 0.0596, 0.7974], ["O", 0.7597, 0.134, 0.7236], ["O", 0.308, 0.9977, 0.6774], ["Si", 0.4629, 0.6748, 0.8498], ["O", 0.6832, 0.8902, 0.6304], ["Si", 0.7033, 0.5682, 0.7176], ["O", 0.3029, 0.646, 0.9658], ["O", 0.9783, 0.9992, 0.9637], ["O", 0.6218, 0.0011, 0.6762], ["Si", 0.7051, 0.5612, 0.9414], ["O", 0.2977, 0.6315, 0.8559], ["O", 0.2764, 0.8956, 0.8374], ["O", 0.2174, 0.2248, 0.682], ["O", 0.4299, 0.9701, 0.7857], ["O", 0.0083, 0.0252, 0.6298], ["O", 0.987, 0.4846, 0.6301], ["O", 0.1926, 0.8604, 0.9637], ["O", 0.9619, 0.1369, 0.8779], ["Si", 0.157, 0.5675, 0.8795], ["O", 0.4394, 0.7142, 0.6862], ["Si", 0.4538, 0.4938, 0.7983], ["O", 0.822, 0.6573, 0.9656], ["Si", 0.7176, 0.7122, 0.7713], ["O", 0.0103, 0.6864, 0.8233], ["O", 0.8867, 0.0919, 0.6754], ["Si", 0.8512, 0.7304, 0.6675], ["O", 0.7265, 0.7778, 0.6742], ["O", 0.0377, 0.8896, 0.7868], ["O", 0.2724, 0.1086, 0.8089], ["O", 0.4791, 0.9995, 0.9645], ["O", 0.3064, 0.138, 0.6303], ["Al", 0.818, 0.986, 0.9496], ["Si", 0.7021, 0.9207, 0.8157], ["O", 0.0142, 0.9058, 0.8633], ["Si", 0.986, 0.7195, 0.7909], ["O", 0.5177, 0.8157, 0.8251], ["Si", 0.6524, 0.2623, 0.8593], ["O", 0.2628, 0.67, 0.7907], ["O", 0.3107, 0.1328, 0.8658], ["O", 0.2391, 0.4755, 0.6843], ["O", 0.3153, 0.6442, 0.6301], ["O", 0.698, 0.6533, 0.9147], ["O", 0.8244, 0.143, 0.9645], ["O", 0.2873, 0.3972, 0.7922], ["O", 0.21, 0.548, 0.911], ["O", 0.0844, 0.4108, 0.7671], ["Al", 0.319, 0.5017, 0.6466], ["O", 0.6804, 0.3389, 0.6312], ["Si", 0.3255, 0.995, 0.6439], ["Si", 0.8841, 0.2097, 0.6991], ["O", 0.2138, 0.3445, 0.9635], ["O", 0.5231, 0.1449, 0.8335], ["O", 0.8645, 0.329, 0.6823], ["O", 0.373, 0.3107, 0.9114]]}, "definitions": "The barrier for holes is the channel's valence edge less the insulator's, and that for electrons is the insulator's conduction edge less the channel's. By our own rule, the glass's valence edge passes over one filled level for every 20 anions, which in oxides usually puts it 0.2 to 0.7 eV under the highest, and with nitrogen can put it further. Its conduction edge passes over up to as many empty levels that are spread over fewer than ten atoms.", "run_times": ["r²SCAN and HSE06 on the channel's crystal (8 atoms): 8 s on 16 vCPUs (Intel Xeon).", "melt, quench and vibrations of the glass with PET-MAD, 6 runs (114 atoms): 998 to 3,211 s each on 4 vCPUs (AMD EPYC, Intel Xeon).", "r²SCAN relaxation of the glass in the DFT code, 6 runs (114 atoms): 89 to 119 s each on 16 vCPUs (AMD EPYC).", "levels of the glass in the DFT code, once with HSE06 and twice with dielectric-dependent PBE0, 6 runs (114 atoms): 182 to 553 s each on 16 vCPUs (AMD EPYC).", "melt and quench of the insulator on the channel with PET-MAD, 10 runs (294 atoms): 1,124 to 1,945 s each on 16 vCPUs (AMD EPYC).", "r²SCAN relaxation of the stack in the DFT code, 10 runs (390 atoms): 142 to 563 s each on 16 vCPUs (AMD EPYC, Intel Xeon)."]}